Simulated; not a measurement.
{"formula": "GdRu2Si2", "space_group": "I4/mmm", "property": "phonon-limited electrical resistivity", "method": {"name": "Harmonic phonons and their coupling to each spin's electrons by linear response in PBEsol, without spin–orbit coupling, and then the Boltzmann equation with the spins held in the ground state's order, whose result our own script scales to the converged plasma energies", "program": "dft", "known_error": "It leaves out magnons and disorder of the spins, and in our tests it gave 0.24 to 0.79 times the measured resistivities of seven magnets that are ordered at 300 K, and Fe's current a polarisation of 21%, against 77% measured in a film (arXiv:2412.20531), but no crystal in those tests has f electrons among its bands."}, "notes": ["The mesh of phonons stands for a supercell 12 Å wide.", "The resistivity that is given without an axis is the inverse of the conductivity's mean over directions, any mean free path is a mean too, and each plasma energy a root mean square.", "The current is shared between the spins by Ziman's formula, as if only phonons scattered, and no collision flipped a spin.", "Magnons and disorder of the spins are left out. They add to the resistivity and mix the two spins' currents, the more so the nearer the ordering temperature is, which isn't calculated here. PBEsol treats the f electrons of Gd as ordinary band electrons, which is wrong where they are nearly localised.", "A magnet's phonons are interpolated plainly, with no correction from the mesh for the Fermi surface, which can put λ a fifth or more off.", "These numbers are for spins that are held in order, which can itself make directions differ. If the real crystal orders only below 300 K, or not at all, then at 300 K its current isn't polarised, and any disordered moments may scatter more than the phonons do.", "It's in PBEsol since we don't run r²SCAN's linear response on magnets.", "The remaining notes are on the crystal's structure and ground state.", "r²SCAN can choose the wrong magnetic order in a metal."], "caution": "Some of these results are doubtful; see the notes after them.", "structure": {"cell": {"a": 4.173, "c": 9.607}, "sites": [["Gd", "2a", 0, 0, 0], ["Ru", "4d", 0, 0.5, 0.25], ["Si", "4e", 0, 0, 0.3663]], "relaxed_in": "r²SCAN", "starting_structure": "a calculated one from the Materials Project"}, "values": {"resistivity_300K_microohm_cm": 16, "resistivity_by_axis_300K_microohm_cm": {"a": 21, "c": 11}, "current_weighted_mean_free_path_300K_nm": 8.7, "currents_spin_polarisation_towards_the_majority_percent": 22, "largest_size_of_that_polarisation_along_any_direction_percent": 26, "carriers_by_spin": {"majority": {"plasma_energy_eV": 3.6, "states_at_fermi_level_per_eV_per_atom": 0.22, "electron_phonon_coupling_lambda": 0.28, "transport_electron_phonon_coupling": 0.3}, "minority": {"plasma_energy_eV": 2.9, "states_at_fermi_level_per_eV_per_atom": 0.26, "electron_phonon_coupling_lambda": 0.29, "transport_electron_phonon_coupling": 0.3}}}, "measured": ["The measured Néel temperature of its Gd atoms is about 46 K (quoted by Matsuyama et al., arXiv:2212.12280, 2022)."], "ground_state": {"method": "r²SCAN", "program": "dft", "energy_above_hull_meV_per_atom": 0, "magnetic_order": "ferromagnetic", "kind_of_order_is_decided_in_this_method": false}, "notes_on_the_results": {"notes": ["The values aren't for the structure given, but for the one to which it relaxes again in PBEsol, where its volume is 1.9% smaller. The moments within its atoms' spheres are 2% below the ground state's, and its net moment is 7.10 μB per formula unit, against the ground state's 7.21.", "Any mean free path isn't scaled to the converged plasma energies, and its convergence wasn't checked. With an eighth of the points on the mesh for the Fermi surface, the resistivity differs by up to 2%. For any spin that carries much of the current, the full mesh's density of states is within 3% of the converged one. The phonons' own mesh wasn't refined. At q = (0.5, 0, 0.5) in the reciprocal axes of the cell that is given, where a distortion would double the primitive cell, the phonons are merely interpolated, so an instability there could be missed.", "The remaining notes are on the crystal's structure and ground state.", "The magnetic order is undecided, since the lowest states are too close to rank with confidence."]}, "run_times": {"this_property": ["PBEsol single point, 2 runs (5 atoms, spin-polarised): 8 s (128 k-points) and 12 s (1,152 k-points) on 4 vCPUs (Intel Xeon).", "PBEsol relaxation (5 atoms, 512 k-points, spin-polarised, 6 steps): 22 s on 4 vCPUs (Intel Xeon).", "PBEsol DFPT electron–phonon coupling with its ground state and Boltzmann resistivity (5 atoms, 432 k-points, 16-point q-mesh, 16,000-point fine k- and q-mesh, spin-polarised): 6.6 min on 60 vCPUs (Intel Xeon).", "Together these used 6.6 vCPU-hours."]}}